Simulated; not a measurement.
{"formula": "Fe15Pd", "space_group": "Pm-3m", "property": "orbital make-up of the electronic states", "method": {"name": "r²SCAN, with Löwdin's projections of the states", "program": "our DFT code", "known_error": "In our tests on 61 crystals, our DFT code and VASP agreed within 0.05 eV on a centre and 1 point on a share nine times in ten, but another choice of orbitals often changes a share by 10 to 60% of itself, and typically moves a centre by 0.1 eV, or by 0.3 for an early metal's d and 0.7 for a metal's p."}, "notes": ["Our DFT code projects the states on free atoms' orbitals, made orthogonal by Löwdin's method, and our own script averages over energy, so counts and shares are approximate.", "A shell's centre is the mean energy of the middle 80% of its filled states, over all its element's atoms, and its marks are the means around their 10% and 90% points. Its count includes its share of the bonds, so a formally empty shell has one too.", "Energies are from the Fermi level, and states are counted down to −12 eV. A shell may have gaps between its marks, so its centre is a mean and needn't be a level. Weight in a distant band can pull a mark far out, and the centre too.", "Densities of states are of both spins, and are converged to about 5%, except beside narrow peaks and in dips. Those at the Fermi level are averaged over about 0.1 eV, so beside a steep edge they take in its tail.", "The rest of the states lies in shells that aren't named, such as most elements' outer s, or in no orbital, as between the atoms. Most metals' empty p shells aren't projected on, so their neighbours' counts and shares take in part of that weight.", "The remaining notes are on the crystal's structure and ground state.", "r²SCAN puts the magnetic metals Cr, Fe and Co too low in energy beside many of their compounds, so one that has been made can seem unstable, most of all where that element is among its competing phases.", "r²SCAN can give a metal moments that are too large, or that the real one lacks, and can choose the wrong order."], "values": {"filled_shells": {"Fe 3d": {"electrons_per_atom": 6.8, "centre_eV": -2.39, "lower_mark_eV": -4.5, "upper_mark_eV": -0.7}, "Pd 4d": {"electrons_per_atom": 9.2, "centre_eV": -4.14, "lower_mark_eV": -5.5, "upper_mark_eV": -1.8}}, "states_at_the_fermi_level_per_eV_per_atom": 0.66, "mean_states_per_eV_per_atom_in_ranges_from_the_fermi_level": {"−1.5 to 0 eV": 1.38, "−0.3 to 0 eV": 0.81, "0 to 0.3 eV": 0.46, "0 to 1.5 eV": 0.51}, "shares_at_the_fermi_level_percent": {"Fe 3d": 86, "Pd 4d": 1, "the rest": 12}, "states_at_the_fermi_level_per_eV_per_atom_of_its_element": {"Fe 3d": 0.61, "Pd 4d": 0.15}}, "structure": {"cell": {"a": 5.763}, "sites": [["Fe", "1a", 0, 0, 0], ["Fe", "3c", 0, 0.5, 0.5], ["Fe", "3d", 0.5, 0, 0], ["Fe", "8g", 0.2455, 0.2455, 0.2455], ["Pd", "1b", 0.5, 0.5, 0.5]], "relaxed_in": "r²SCAN", "starting_structure": "a calculated one, made by putting other elements into a structure from the Materials Project or the Crystallography Open Database and relaxing it with the learned potential PET-OMat"}, "ground_state": {"method": "r²SCAN", "program": "our DFT code", "energy_above_hull_meV_per_atom": 1, "magnetic_order": "ferromagnetic"}, "notes_on_the_results": {"notes": ["Within 1.5 eV of the Fermi level the density of states, per eV and atom and averaged over about 0.1 eV, is highest (1.86) at −0.95 eV. Within 1.5 eV of the Fermi level it is lowest (0.34) at +0.30 eV."]}, "run_times": {"this_property": ["Our DFT code, r²SCAN single point with density of states (16 atoms, 6×6×6 k-mesh, 12×12×12 k-mesh for the density of states, spin-polarised): 43 s on 16 vCPUs (AMD EPYC)."]}}